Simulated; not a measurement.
{"formula": "CaIn2Sb2", "space_group": "R-3m", "property": "Bader charges", "method": {"name": "r²SCAN+rVV10, with Bader's analysis of the density", "program": "our DFT code", "known_error": "In our tests on over 100 crystals, our DFT code's and VASP's mean charges of an element differed by 0.01 e in the median, and by about 0.3 e at most, in perchlorates, where our DFT code's match a calculation with all the electrons."}, "notes": ["A Bader charge is not an oxidation state: in a salt it's usually smaller, and in an alloy it also counts how the atoms share the space.", "Our own script averages the atoms' charges, and gives any maximum of the density on a bond between two like atoms of a non-metal or metalloid to those atoms.", "Electrons between the atoms, as in an electride, count as an atom's unless the density has a maximum there.", "The values leave out spin–orbit coupling."], "values": {"mean_charges_e": {"Ca": 1.43, "In": 0.41, "Sb": -1.13}, "mean_basin_volumes_Å3": {"Ca": 15.5, "In": 28.9, "Sb": 42.8}}, "structure": {"cell": {"a": 4.471, "c": 27.507}, "sites": [["Ca", "3a", 0, 0, 0], ["In", "6c", 0, 0, 0.4495], ["Sb", "6c", 0, 0, 0.263]], "relaxed_in": "r²SCAN+rVV10", "starting_structure": "a calculated one from the Alexandria database"}, "ground_state": {"method": "r²SCAN+rVV10", "program": "our DFT code", "energy_above_hull_meV_per_atom": 0, "magnetic_order": "none"}, "run_times": {"this_property": ["Our DFT code, r²SCAN+rVV10 single point with Bader charges (5 atoms, 722 k-points): 20 s on 4 vCPUs (AMD EPYC)."]}}